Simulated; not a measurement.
{"formula": "MgCoRuGe", "space_group": "F-43m", "property": "plasma frequency and Fermi velocity", "method": {"name": "r²SCAN", "program": "The DFT code and BoltzTraP2 26.3.1", "known_error": "In our tests on 28 metals, its plasma frequencies missed the measured ones by 13% in the median and were mostly too high, most of all in the magnets Fe and FeSn, at 1.7 and 2.6 times the measured."}, "notes": ["BoltzTraP2 interpolated the bands from 213 irreducible k-points. The sums over the Fermi surface are at 300 K, without spin–orbit coupling, averaged over magnetic domains. The plasma frequency is Drude's, unscreened. All electrons are taken to have one mean free path λ, which isn't calculated. Correlations that make electrons heavier are left out.", "These are the figures of the magnetic order that is given, and can change much with that order.", "The remaining notes are on the crystal's structure and ground state.", "r²SCAN puts the magnetic metals Cr, Fe and Co too low in energy beside many of their compounds, so one that has been made can seem unstable, most of all where that element is among its competing phases."], "caution": "The crystal's structure or ground state is in some doubt; see the notes after the results.", "values": {"plasma_frequency_eV": 4.69, "rms_fermi_velocity_1e5_m_per_s": 6.28, "resistivity_times_mean_free_path_1e-16_ohm_m2": 14.3}, "structure": {"cell": {"a": 5.942}, "sites": [["Mg", "4a", 0, 0, 0], ["Co", "4c", 0.25, 0.25, 0.25], ["Ru", "4d", 0.75, 0.75, 0.75], ["Ge", "4b", 0.5, 0.5, 0.5]], "relaxed_in": "r²SCAN", "starting_structure": "a calculated one from the Open Quantum Materials Database"}, "ground_state": {"method": "r²SCAN", "program": "dft", "energy_above_hull_meV_per_atom": 166, "magnetic_order": "antiferromagnetic"}, "notes_on_the_results": {"notes": ["On their own k-mesh, these sums have 0.28 states per eV and atom at the Fermi level.", "The remaining notes are on the crystal's structure and ground state.", "Only some starts reach its moments, and DFT often gives such a metal moments that the real one lacks, so this one's may not be real."]}, "run_times": {"this_property": ["r²SCAN single point with band energies, 3 runs (8 atoms, 864 k-points, spin-polarised): from 18 s (bands at 98 k-points) to 32 s (bands at 320 k-points) on 16 vCPUs (AMD EPYC), summing to 70 s.", "BoltzTraP2, band interpolation and Boltzmann transport, 2 runs (8 atoms, 12 bands): 10 s (98 irreducible k-points) and 11 s (213 irreducible k-points) on 4 vCPUs (AMD EPYC).", "Together these used 20 vCPU-minutes."]}}